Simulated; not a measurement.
{"formula": "LiAu3ZrTe4", "space_group": "P-43m", "property": "Mössbauer parameters", "of": {"nucleus": "197Au"}, "method": {"name": "r²SCAN+rVV10", "program": "dft", "known_error": "Those of linear gold(I) were 11 to 38% too small, and those of square-planar gold(III) up to 1.9 mm/s off, most of all where the measured one is near zero."}, "notes": ["Spin–orbit coupling is left out, which can move the gradients at and beside Au and Te. In our tests it moved some heavy elements' by next to nothing, and Bi's in Bi₂Se₃ by over half.", "The remaining notes are on the crystal's structure and ground state.", "Without spin–orbit coupling, a narrow gap in r²SCAN+rVV10 of a compound of Sb, Te, Hg or Tl can be too wide as well as too narrow."], "values": {"sites": {"Au": {"isomer_shift_mm_per_s": null, "quadrupole_splitting_mm_per_s": -1.01, "Vzz_1e21_V_per_m2": -9.56, "asymmetry": 0, "Vzz_axis": "along ⟨100⟩"}}}, "structure": {"cell": {"a": 6.351}, "sites": [["Li", "1a", 0, 0, 0], ["Au", "3c", 0, 0.5, 0.5], ["Zr", "1b", 0.5, 0.5, 0.5], ["Te", "4e", 0.2474, 0.2474, 0.2474]], "relaxed_in": "r²SCAN+rVV10", "starting_structure": "a calculated one from the Open Quantum Materials Database"}, "ground_state": {"method": "r²SCAN+rVV10", "program": "dft", "energy_above_hull_meV_per_atom": 55, "magnetic_order": "none"}, "notes_on_the_results": {"notes": ["The parameters are for atoms at rest. Velocities are for the γ ray of 77.3 keV. The splitting has the sign of eQVzz, for the ground level's tabulated quadrupole moment Q of +547 mb (Stone, IAEA, INDC(NDS)-0833, 2021).", "At Au the isomer shift comes out as −0.04 mm/s.", "By Löwdin's projections in the DFT code, Au's d orbitals hold 9.76 electrons, and dxy + dx²−y² − (dxz + dyz)/2 − dz² is +0.03, with z along the axis of Vzz. These counts move charge from anions to cations, so they compare only between sites with like neighbours, and to about 0.03 electron. A positive imbalance makes Vzz more positive, but uneven p orbitals, which aren't counted, often outweigh it.", "The isomer shift is against a source in Pt, from the density at the nucleus by a straight line that is fitted to the measured shifts of 12 sites. It misses those by nearly a fifth of their range, so the shift isn't given as a value."]}, "run_times": {"this_property": ["r²SCAN+rVV10 single point with electric field gradients (9 atoms, 256 k-points): 25 s on 4 vCPUs (Intel Xeon).", "r²SCAN+rVV10 single point (9 atoms, 256 k-points): 39 s on 4 vCPUs (Intel Xeon).", "Together these used 4.3 vCPU-minutes."]}}